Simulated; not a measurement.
{"material": "amorphous SiO₂/largely crystalline HfO₂ with an oxide layer of Ac", "family": "dipole layers between amorphous silica and largely crystalline hafnia", "design": {"dopant": "Ac", "codopant": null, "share": 50}, "added_cations_1e14_per_cm2": {"Ac": 7.26}, "method": "Learned potentials made this structure. NEP89 quenched the two films, and PET-MAD relaxed them, and then, with every mass set to 25 u, melted the middle of the stack at 5000 K, held it at 3200 K for 4.5 ps, cooled it to 1400 K in 9 ps and then to 100 K, and relaxed it. r²SCAN at 500 eV (PAW, Γ point, dipole correction) then relaxed it for up to 12 steps, towards 0.12 eV/Å. Atoms tagged 0 stayed where the potentials put them, and those tagged 2 moved as one body. The undoped stacks' and crystalline oxides' values were calculated beforehand in the DFT code, with the same PAW files. A threshold shift is the vacuum step of a blank, which is the same stack with a layer of HfO₂, less this stack's.", "check_against_measurements": "This method missed its check: for six elements, differences between mean shifts were 0.32 V off, where 0.25 was allowed and predicting no change gives 0.44. That supports a large change's direction, and not its size. The other quantities are unchecked. No measured shift was compared for Ac.", "limits": "There is no silicon channel, gate metal or fixed charge, and the layer was put at the interface by hand. The potentials have no explicit long-range electrostatics. PET-MAD's energies favour large dipoles more than r²SCAN's do, so it probably exaggerates differences between layers. The slab's free faces can set its gap. The melt's height is fixed by an assumed volume for each oxide, which the added thickness mostly repeats.", "note": "This is one small glass. Its step scatters from glass to glass by 0.6 to 1.2 V, depending on the layer, so only the mean of many is a prediction. A state's shares are as the DFT code divides it among the atoms, and another division would give other shares.", "zero_of_the_shifts": "The blank only adds HfO₂ to HfO₂, which should shift nothing, yet its vacuum step lies 0.26 ± 0.05 V from that of the stack with no layer, for an unknown cause. So the zero of these shifts is unsure by about that much, and those from the blank were mostly more negative than the measured ones.", "threshold_shift_of_all_cells_V": {"mean": -0.705, "standard_error": 0.076, "cells": 128, "mean_from_the_stack_with_no_layer": -0.44}, "r2SCAN": {"vacuum_step_hafnia_less_silica_eV": -0.515, "slab_gap_eV": 3.999, "highest_filled_state_shares": {"O": 0.95, "Si": 0.02, "Hf": 0.01, "Ac": 0.03}, "lowest_empty_state_shares": {"O": 0.4, "Si": 0.0, "Hf": 0.6, "Ac": 0.0}, "threshold_shift_V": -0.824, "largest_force_left_eV_per_angstrom": 0.105, "dopants": {"Ac": {"effective_coordination_number": 5.55, "oxygen_bond_angstrom": 2.514, "share_of_its_oxygens_on_Si": 0.69, "share_of_its_oxygens_on_Hf": 0.31}}, "Si_O_Si_bridges": 38, "oxygens_on_one_Si": 19, "O_O_bonds": 0}, "structure_from_the_learned_potentials": {"cell_angstrom": [10.5, 10.5, 30.0], "elements": "O Si O O O O Si O O O Si O O O Si O O Si O Si O Si O O O Si O Si Si O Si Si O O O O Si O O O O O Si O O O O O Si Si Si Si O O O O O O O O Si O O Si Si Si O O Si O Si O Hf O O O Hf Hf Hf O O O Hf Hf O O O Hf Hf O O Hf O O O O Hf O O Hf Hf Hf O O O O O O Hf O Hf O O O O O Hf O Hf Hf O Hf O Hf O O O O O O Hf O Hf O O O O O Hf Hf O O O O O O O Ac O O O Ac Ac O O Ac O O O O Ac Ac Ac Ac", "tags": "10101111011001011011101010001011110111000010000100101010010000010110110022222221112212211212111112211222112221112121212121212121221122121211121111111111111111111111", "positions_angstrom": [[4.77, 2.462, 15.821], [9.276, 6.598, 8.806], [3.91, 0.79, 10.918], [2.996, 5.014, 5.089], [9.497, 6.204, 12.735], [4.221, 8.616, 11.264], [6.602, 9.309, 15.941], [0.723, 10.296, 15.598], [1.563, 6.036, 6.82], [8.721, 6.432, 10.308], [0.514, 0.969, 14.459], [9.256, 2.443, 7.373], [2.486, 1.594, 8.813], [1.838, 1.78, 14.113], [8.118, 1.306, 7.262], [6.938, 6.252, 12.444], [2.602, 4.022, 16.301], [5.619, 5.34, 8.36], [4.469, 3.27, 11.482], [2.223, 1.125, 10.31], [2.914, 8.649, 15.234], [3.418, 9.474, 7.343], [6.083, 9.894, 9.919], [8.483, 7.932, 8.287], [6.461, 1.568, 11.202], [4.455, 5.193, 5.792], [5.246, 6.572, 5.429], [1.819, 4.564, 6.156], [5.789, 1.742, 14.793], [4.248, 5.209, 7.45], [4.975, 1.795, 11.783], [1.36, 3.882, 10.117], [1.71, 8.82, 17.444], [1.435, 10.311, 10.616], [0.328, 7.123, 8.752], [6.14, 8.173, 14.855], [4.521, 9.724, 10.245], [2.845, 4.447, 9.798], [0.644, 3.569, 8.66], [4.739, 2.2, 7.506], [10.146, 8.079, 6.378], [4.772, 8.794, 6.767], [0.6, 5.813, 12.588], [6.522, 4.073, 7.841], [7.016, 1.912, 6.228], [3.622, 9.763, 8.946], [6.17, 6.789, 7.888], [8.33, 4.099, 11.625], [5.922, 2.996, 6.75], [5.887, 7.631, 6.514], [7.201, 0.547, 10.099], [8.675, 8.676, 6.862], [4.88, 1.468, 13.349], [8.685, 10.321, 6.911], [1.558, 2.463, 10.972], [0.257, 4.085, 6.053], [2.465, 3.141, 6.677], [0.76, 6.02, 17.513], [2.119, 8.528, 7.196], [7.323, 1.287, 8.677], [10.026, 3.853, 7.507], [3.101, 0.407, 6.61], [5.366, 3.873, 5.49], [8.249, 5.689, 11.74], [0.922, 7.451, 7.259], [4.077, 4.744, 10.815], [0.671, 4.874, 11.198], [9.201, 5.213, 7.907], [2.182, 9.72, 16.203], [5.324, 5.273, 9.932], [3.167, 1.871, 7.358], [7.318, 8.254, 6.024], [9.707, 2.33, 23.382], [8.352, 9.334, 24.842], [3.101, 5.83, 24.852], [8.351, 5.829, 24.843], [9.72, 5.829, 23.375], [7.05, 4.077, 24.481], [9.719, 9.331, 23.373], [8.349, 5.164, 16.564], [1.212, 2.418, 17.782], [4.089, 3.477, 18.891], [1.805, 7.579, 24.482], [7.056, 7.58, 24.473], [1.038, 7.758, 20.087], [8.293, 0.594, 22.892], [5.902, 2.332, 24.91], [0.306, 2.108, 19.533], [8.046, 7.46, 20.807], [3.043, 4.072, 22.901], [8.861, 7.049, 18.924], [1.797, 0.582, 24.489], [1.326, 7.249, 12.42], [9.242, 0.902, 19.041], [9.539, 5.805, 21.263], [9.059, 9.312, 21.102], [3.202, 2.368, 17.293], [0.649, 2.33, 24.911], [5.572, 4.077, 23.097], [5.702, 2.265, 19.626], [3.273, 4.1, 20.739], [4.467, 5.83, 23.379], [0.324, 4.077, 23.099], [5.912, 5.835, 24.902], [9.867, 2.064, 14.889], [9.79, 4.075, 19.264], [3.056, 7.582, 22.897], [5.571, 0.584, 23.097], [4.455, 2.331, 23.388], [1.245, 0.303, 19.839], [2.888, 0.728, 20.766], [4.175, 5.848, 21.297], [5.913, 9.328, 24.903], [4.38, 2.327, 21.251], [5.582, 7.582, 23.085], [4.093, 0.834, 19.088], [7.05, 0.583, 24.48], [9.552, 2.265, 21.249], [4.467, 9.332, 23.381], [5.144, 9.389, 19.116], [3.093, 2.333, 24.87], [2.905, 7.432, 20.707], [8.294, 4.071, 22.893], [8.286, 4.02, 20.756], [0.66, 5.833, 24.906], [3.852, 9.379, 21.082], [3.101, 9.333, 24.853], [1.862, 2.624, 20.754], [0.323, 0.584, 23.098], [3.042, 0.594, 22.902], [7.315, 5.518, 18.22], [4.288, 5.814, 14.807], [1.798, 4.077, 24.488], [8.344, 2.332, 24.861], [7.12, 5.647, 20.37], [0.334, 7.581, 23.089], [7.036, 2.412, 21.121], [8.307, 7.582, 22.888], [8.207, 0.645, 20.754], [0.213, 6.033, 19.412], [6.506, 8.392, 20.128], [0.659, 9.327, 24.904], [2.079, 5.45, 19.935], [3.905, 7.745, 19.037], [6.406, 0.313, 15.193], [6.579, 0.443, 19.545], [3.018, 0.539, 16.559], [6.696, 5.797, 14.843], [5.764, 6.03, 17.262], [5.561, 9.282, 17.214], [7.053, 3.596, 18.845], [3.262, 6.552, 16.994], [3.181, 3.757, 13.988], [10.337, 0.217, 13.15], [8.548, 0.153, 10.842], [3.906, 7.692, 13.339], [8.111, 9.127, 16.47], [6.875, 2.824, 14.271], [3.666, 5.554, 12.1], [1.023, 4.959, 13.895], [8.646, 2.143, 12.774], [10.3, 9.004, 11.575], [9.954, 9.263, 18.019], [0.03, 4.099, 16.259]]}, "structure_after_r2SCAN": {"cell_angstrom": [10.5, 10.5, 30.0], "elements": "O Si O O O O Si O O O Si O O O Si O O Si O Si O Si O O O Si O Si Si O Si Si O O O O Si O O O O O Si O O O O O Si Si Si Si O O O O O O O O Si O O Si Si Si O O Si O Si O Hf O O O Hf Hf Hf O O O Hf Hf O O O Hf Hf O O Hf O O O O Hf O O Hf Hf Hf O O O O O O Hf O Hf O O O O O Hf O Hf Hf O Hf O Hf O O O O O O Hf O Hf O O O O O Hf Hf O O O O O O O Ac O O O Ac Ac O O Ac O O O O Ac Ac Ac Ac", "tags": "10101111011001011011101010001011110111000010000100101010010000010110110022222221112212211212111112211222112221112121212121212121221122121211121111111111111111111111", "positions_angstrom": [[4.793, 2.329, 15.804], [9.276, 6.598, 8.806], [3.932, 0.755, 10.897], [2.996, 5.014, 5.089], [9.568, 6.244, 12.634], [4.251, 8.568, 11.231], [6.635, 9.167, 15.886], [0.762, 10.127, 15.667], [1.563, 6.036, 6.82], [8.69, 6.396, 10.278], [0.515, 0.792, 14.521], [9.256, 2.443, 7.373], [2.486, 1.594, 8.813], [1.834, 1.632, 14.199], [8.118, 1.306, 7.262], [6.98, 6.006, 12.425], [2.596, 3.862, 16.314], [5.619, 5.34, 8.36], [4.554, 3.207, 11.455], [2.228, 1.097, 10.308], [2.928, 8.489, 15.21], [3.418, 9.474, 7.343], [6.09, 9.852, 9.845], [8.483, 7.932, 8.287], [6.493, 1.469, 11.21], [4.455, 5.193, 5.792], [5.246, 6.572, 5.429], [1.819, 4.564, 6.156], [5.806, 1.618, 14.768], [4.248, 5.209, 7.45], [5.01, 1.725, 11.778], [1.405, 3.861, 10.098], [1.822, 8.638, 17.466], [1.436, 10.289, 10.594], [0.328, 7.123, 8.752], [6.16, 8.062, 14.788], [4.538, 9.689, 10.231], [2.911, 4.339, 9.732], [0.644, 3.569, 8.66], [4.739, 2.2, 7.506], [10.146, 8.079, 6.378], [4.772, 8.794, 6.767], [0.657, 5.758, 12.574], [6.522, 4.073, 7.841], [7.016, 1.912, 6.228], [3.622, 9.763, 8.946], [6.17, 6.789, 7.888], [8.586, 4.002, 11.57], [5.922, 2.996, 6.75], [5.887, 7.631, 6.514], [7.222, 0.48, 10.078], [8.675, 8.676, 6.862], [4.862, 1.356, 13.331], [8.685, 10.321, 6.911], [1.592, 2.452, 10.978], [0.257, 4.085, 6.053], [2.465, 3.141, 6.677], [0.716, 5.892, 17.53], [2.119, 8.528, 7.196], [7.323, 1.287, 8.677], [10.026, 3.853, 7.507], [3.101, 0.407, 6.61], [5.366, 3.873, 5.49], [8.332, 5.576, 11.715], [0.922, 7.451, 7.259], [4.099, 4.663, 10.8], [0.759, 4.927, 11.116], [9.201, 5.213, 7.907], [2.246, 9.553, 16.213], [5.326, 5.264, 9.925], [3.167, 1.871, 7.358], [7.318, 8.254, 6.024], [9.692, 2.049, 23.384], [8.338, 9.053, 24.844], [3.087, 5.549, 24.854], [8.337, 5.548, 24.846], [9.705, 5.548, 23.377], [7.036, 3.796, 24.483], [9.705, 9.05, 23.375], [8.35, 4.933, 16.596], [1.254, 2.179, 17.802], [4.124, 3.197, 18.895], [1.79, 7.298, 24.484], [7.042, 7.299, 24.475], [1.065, 7.469, 20.155], [8.279, 0.313, 22.894], [5.888, 2.051, 24.912], [0.339, 1.826, 19.53], [8.062, 7.202, 20.802], [3.029, 3.791, 22.903], [8.868, 6.795, 18.939], [1.783, 0.301, 24.491], [1.421, 7.181, 12.505], [9.278, 0.609, 19.047], [9.558, 5.524, 21.273], [9.085, 9.042, 21.138], [3.229, 2.205, 17.25], [0.635, 2.049, 24.913], [5.558, 3.797, 23.099], [5.734, 1.987, 19.639], [3.284, 3.821, 20.709], [4.453, 5.549, 23.381], [0.309, 3.796, 23.101], [5.897, 5.554, 24.904], [9.843, 1.864, 14.94], [9.826, 3.804, 19.267], [3.041, 7.301, 22.9], [5.557, 0.303, 23.099], [4.441, 2.05, 23.39], [1.27, 0.033, 19.853], [2.915, 0.448, 20.758], [4.177, 5.559, 21.312], [5.898, 9.048, 24.905], [4.404, 2.058, 21.26], [5.568, 7.301, 23.087], [4.126, 0.542, 19.12], [7.036, 0.302, 24.483], [9.57, 1.987, 21.252], [4.452, 9.051, 23.383], [5.177, 9.139, 19.079], [3.079, 2.052, 24.872], [2.947, 7.16, 20.697], [8.28, 3.79, 22.895], [8.3, 3.748, 20.737], [0.646, 5.553, 24.908], [3.875, 9.099, 21.12], [3.086, 9.052, 24.855], [1.885, 2.352, 20.758], [0.309, 0.303, 23.1], [3.028, 0.313, 22.905], [7.323, 5.29, 18.234], [4.309, 5.643, 14.8], [1.784, 3.796, 24.49], [8.329, 2.051, 24.863], [7.143, 5.387, 20.414], [0.32, 7.3, 23.091], [7.062, 2.135, 21.127], [8.292, 7.301, 22.89], [8.243, 0.362, 20.738], [0.245, 5.77, 19.43], [6.54, 8.149, 20.116], [0.645, 9.046, 24.907], [2.129, 5.174, 19.864], [3.938, 7.512, 19.042], [6.424, 0.196, 15.193], [6.612, 0.18, 19.545], [3.111, 0.354, 16.559], [6.724, 5.632, 14.867], [5.798, 5.856, 17.288], [5.629, 9.09, 17.194], [7.064, 3.352, 18.882], [3.236, 6.398, 16.955], [3.178, 3.625, 13.956], [10.358, 0.042, 13.208], [8.574, 0.054, 10.785], [4.001, 7.57, 13.32], [8.149, 8.958, 16.382], [6.871, 2.699, 14.207], [3.604, 5.437, 12.067], [0.964, 4.793, 13.829], [8.703, 1.989, 12.755], [10.352, 8.852, 11.594], [10.006, 8.963, 17.94], [0.047, 3.864, 16.293]]}, "run_times": ["melt and quench of 2 cells with the learned potential PET-MAD, 64 runs (164 atoms): 2,915 to 5,634 s each on 4 vCPUs (AMD EPYC, Intel Xeon).", "r²SCAN relaxation, 128 runs (164 atoms): 361 to 2,056 s each on 16 vCPUs (AMD EPYC, Intel Xeon).", "HSE06 single point, 4 runs (164 atoms): 862 to 1,192 s each on 16 vCPUs (AMD EPYC)."]}